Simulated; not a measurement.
{"formula": "Na4SrCl6", "space_group": "Cmcm", "property": "effective masses", "method": {"name": "r²SCAN without spin–orbit coupling or phonons, as the bare bands' conductivity masses, averaged over each edge's carriers at 300 K", "program": "The DFT code and BoltzTraP2 26.3.1", "known_error": "We have no test on bands as narrow as its holes', whose masses depend strongly on the functional, and whose real carriers often hop as small polarons, while in our tests the electrons' masses of 12 semiconductors were 8% off HSE06's."}, "notes": ["A carrier's mass is the harmonic mean over directions.", "The distance to the next band is the least at one k-point, among the states within 0.1 eV of the edge.", "The remaining notes are on the crystal's structure and ground state.", "The gap of a halide in r²SCAN is typically 25 to 35% too narrow, by our tests."], "structure": {"cell": {"a": 4.003, "b": 13.054, "c": 19.936}, "sites": [["Na", "8f", 0, 0.0935, 0.1256], ["Na", "8f", 0, 0.3605, 0.0396], ["Sr", "4c", 0, 0.841, 0.25], ["Cl", "4a", 0, 0, 0], ["Cl", "4c", 0, 0.1823, 0.25], ["Cl", "8f", 0, 0.2701, 0.5882], ["Cl", "8f", 0, 0.4488, 0.164]], "relaxed_in": "r²SCAN", "starting_structure": "a calculated one from the Alexandria database"}, "values": {"electron_mass_mₑ": 0.51, "electron_masses_by_direction_mₑ": {"along a": 0.42, "along c": 0.57, "along b": 0.59}, "electron_density_of_states_mass_mₑ": 0.52, "effective_density_of_conduction_states_at_300_K_per_cm3": 9.5e+18, "conduction_bottom_at": "Γ", "distance_to_the_next_conduction_band_eV": 0.0, "hole_mass_mₑ": 3.2, "hole_masses_by_direction_mₑ": {"along c": 2.0, "along b": 4.1, "along a": 5.1}, "hole_density_of_states_mass_mₑ": 2.9, "effective_density_of_valence_states_at_300_K_per_cm3": 1.2e+20, "valence_top_at": "Γ", "distance_to_the_next_valence_band_eV": 0.0}, "ground_state": {"method": "r²SCAN", "program": "dft", "energy_above_hull_meV_per_atom": 15, "magnetic_order": "none"}, "run_times": {"this_property": ["r²SCAN single point with band energies, 6 runs (22 atoms, 24 k-points): from 9 s (bands at 32 k-points) to 40 s (bands at 320 k-points) on 16 vCPUs (Intel Xeon), summing to 2.1 min.", "BoltzTraP2, band interpolation and Boltzmann transport (22 atoms, 16 bands, 329 irreducible k-points): 12 s on 4 vCPUs (AMD EPYC).", "Together these used 35 vCPU-minutes."]}}